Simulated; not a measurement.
{"formula": "Ta4AlC3", "space_group": "P6_3/mmc", "property": "the elastic constants, and the bulk, shear and Young's moduli", "method": {"name": "small strains, starting from the crystal as relaxed in OFR2", "program": "VASP 6.6.1", "run_in": "OFR2", "as_run": ["VASP strained the relaxed crystal, in OFR2."], "in_general": "The cell is strained slightly along each independent direction, its atoms are relaxed, and the elastic constants are read from the stresses, in the ground state's own method and magnetic order. The moduli are Hill's means for a dense polycrystal at 0 K. They say how a perfect crystal gives at first, and nothing of when it yields or breaks. Our DFT code, VASP or ABINIT gives the forces and stresses, and our own scripts fit the constants to them. Outside our DFT code they also relax the atoms, and they correct VASP's stress for its cutoff.", "caveats": ["Two forms have this group. This is β, with some Ta in trigonal prisms of C, and α is calculated apart."]}, "notes": ["VASP strained the relaxed crystal, in OFR2."], "values": {"bulk_modulus_in_GPa": 250, "shear_modulus_in_GPa": 151, "Young's_modulus_in_GPa": 378}, "structure": {"cell": {"a": 3.082, "c": 24.6}, "sites": [["Ta", "4f", "1/3", "2/3", 0.0548], ["Ta", "4f", "1/3", "2/3", 0.6597], ["Al", "2c", "1/3", "2/3", 0.25], ["C", "2a", 0, 0, 0], ["C", "4e", 0, 0, 0.1105]], "relaxed_in": "OFR2", "starting_structure": "a calculated one from the Materials Project"}, "notes_on_the_results": {"notes": ["Elastic constants in GPa (atoms relaxed under strains of about 2%, x along a and y in the plane of a and b): C₁₁ = 470, C₁₂ = 141, C₁₃ = 150, C₃₃ = 429, C₄₄ = 142.", "A polycrystal, by Hill's mean: bulk modulus 250 GPa, shear modulus 151 GPa, Young's modulus 378 GPa, Poisson's ratio 0.25."]}, "run_times": {"this_calculation": ["The learned potential PET-OMat, finite-difference Hessian to precondition DFT's relaxation, 4 runs (16 atoms): 7 to 8 s each on 4 vCPUs (AMD EPYC), summing to 31 s.", "VASP, OFR2 relaxation in a fixed cell for the elastic constants, 4 runs (16 atoms, 1,083 k-points): from 15 min to 2.1 h (both of those: 5 steps) on 32 vCPUs, summing to 3.4 h.", "Together these used 110 vCPU-hours."]}}